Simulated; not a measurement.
{"formula": "Ag3SbS3", "space_group": "R3c", "property": "Seebeck coefficient against doping and temperature", "of": {"carriers": "electrons"}, "method": {"name": "Boltzmann equation at a constant relaxation time, on HSE06's bands with spin–orbit coupling, as our own script fitted them to its levels and r²SCAN's", "program": "The DFT code and BoltzTraP2 26.3.1", "known_error": "In our only tests with gaps over 1 eV in r²SCAN, on three oxides and TiCoSb, whose gaps reach 2.2 eV, it fell short of all 14 measured coefficients, typically by a third."}, "notes": ["BoltzTraP2 interpolated the bands from 145 k-points that symmetry leaves distinct, and misses further points near the edges by about 2 meV.", "Each mass is that of one parabolic band with as many electrons and the same conductivity or Seebeck coefficient.", "The values without an axis are for grains of all orientations side by side.", "While one sign of carrier conducts, the coefficient depends on how the relaxation time changes with energy, and not on its length. The second set of values has scattering in proportion to the density of states, which in doped crystals missed measurements by more, nearly always falling short, and sometimes had the wrong sign.", "Doping only moves the Fermi level in the static crystal's bands, which is crude at 10²¹ per cm³. Phonon drag and polarons are left out, and whether the crystal can be so doped or so heated isn't calculated.", "The remaining notes are on the crystal's structure and ground state.", "A real form can lie above another if it is made at high pressure or temperature. DFT can also misrank two forms, as r²SCAN puts rutile above anatase, and hcp Co above bcc.", "r²SCAN puts Cu's and Ag's filled d levels too high, so such a compound's gap is typically 0.6 to 1.1 eV too narrow, and can close."], "caution": "Some of these results are doubtful; see the notes after them.", "values": {"net_doping_per_cm3": [1e+18, 1e+19, 1e+20, 1e+21], "seebeck_coefficient_microvolt_per_K": {"300 K": [-484, -289, -122, -38], "600 K": [-589, -392, -208, -73], "900 K": [-653, -456, -264, -104]}, "seebeck_coefficient_with_scattering_by_density_of_states_microvolt_per_K": {"300 K": [-430, -236, -71, -1], "600 K": [-514, -317, -130, -11], "900 K": [-571, -373, -181, -31]}, "seebeck_coefficient_by_axis_microvolt_per_K": {"a": {"300 K": [-484, -289, -121, -26], "600 K": [-583, -386, -199, -51], "900 K": [-638, -440, -247, -78]}, "c": {"300 K": [-483, -288, -124, -54], "600 K": [-600, -404, -222, -99], "900 K": [-676, -479, -289, -132]}}, "conductivity_over_relaxation_time_1e18_per_ohm_m_s": {"300 K": [0.064, 0.64, 6.2, 41], "600 K": [0.058, 0.58, 5.5, 37], "900 K": [0.048, 0.48, 4.6, 33]}, "conductivity_over_relaxation_time_by_axis_1e18_per_ohm_m_s": {"a": {"300 K": [0.062, 0.62, 6.1, 35], "600 K": [0.055, 0.55, 5.2, 30], "900 K": [0.043, 0.43, 4.1, 26]}, "c": {"300 K": [0.068, 0.68, 6.6, 53], "600 K": [0.063, 0.63, 6.1, 51], "900 K": [0.057, 0.57, 5.6, 48]}}, "undoped_seebeck_coefficient_microvolt_per_K": {"900 K": -14}, "undoped_seebeck_coefficient_with_scattering_by_density_of_states_microvolt_per_K": {"900 K": 510}, "undoped_seebeck_coefficient_by_axis_microvolt_per_K": {"a": {"900 K": 159}, "c": {"900 K": -451}}, "undoped_conductivity_over_relaxation_time_1e18_per_ohm_m_s": {"900 K": 0.00024}, "undoped_conductivity_over_relaxation_time_by_axis_1e18_per_ohm_m_s": {"a": {"900 K": 0.00025}, "c": {"900 K": 0.0002}}, "undoped_carriers_of_each_sign_per_cm3": {"900 K": 2400000000000000.0}, "fermi_level_above_the_conduction_band_bottom_eV": {"300 K": [-0.08, -0.02, 0.07, 0.27], "600 K": [-0.22, -0.1, 0.04, 0.25], "900 K": [-0.4, -0.22, -0.03, 0.22]}, "conductivity_mass_in_electron_masses": {"300 K": [0.44, 0.44, 0.45, 0.69], "600 K": [0.49, 0.49, 0.51, 0.76], "900 K": [0.59, 0.59, 0.62, 0.85]}, "seebeck_mass_in_electron_masses": {"300 K": [0.93, 0.93, 0.99, 1.3], "600 K": [1.1, 1.1, 1.1, 1.3], "900 K": [1.2, 1.2, 1.2, 1.3]}, "highest_power_factor_over_relaxation_time_1e10_W_per_m_K2_s": {"300 K": 9.8, "600 K": 27, "900 K": 42}, "doping_at_that_power_factor_per_cm3": {"300 K": 3e+20, "600 K": 3e+20, "900 K": 4e+20}, "seebeck_coefficient_at_that_power_factor_microvolt_per_K": {"300 K": -78, "600 K": -137, "900 K": -159}, "with_a_coefficient_of_at_least_100_microvolt_per_K": {"highest_power_factor_over_relaxation_time_1e10_W_per_m_K2_s": {"300 K": 9.5}, "doping_at_that_power_factor_per_cm3": {"300 K": 2e+20}, "seebeck_coefficient_at_that_power_factor_microvolt_per_K": {"300 K": -101}}, "gap_of_these_bands_eV": 1.64}, "structure": {"cell": {"a": 10.931, "c": 9.261}, "sites": [["Ag", "18b", 0.0415, 0.4139, 0], ["Sb", "6a", 0, 0, 0.1333], ["S", "18b", 0.2135, 0.441, 0.6656]], "relaxed_in": "r²SCAN", "starting_structure": "a measured one from the Crystallography Open Database"}, "ground_state": {"method": "r²SCAN", "program": "dft", "energy_above_hull_meV_per_atom": 9, "magnetic_order": "none"}, "notes_on_the_results": {"notes": ["The bands are r²SCAN's, corrected by a fit to HSE06's own levels at 36 k-points. Near the edges the fit misses a point that is left out of it by about 4 meV, on average.", "The bands have a gap of 1.64 eV, against a gap of 1.12 eV in r²SCAN with spin–orbit coupling.", "Within 0.3 eV of their bottom, the conduction bands have minima at the zone-boundary point k = (0.5, 0.5, 0) (3 valleys), at a point near k = (0.47, 0.02, 0.1) (6 valleys, in one spin–orbit branch, 0.14 eV higher) and at a point near k = (0.47, 0, 0.12) (6 valleys, in one spin–orbit branch, 0.25 eV higher). Here k is in the reciprocal axes of the conventional cell. Valleys with a barrier of under 15 meV between them count as one. Where the coupling parts the spins, a valley that is named for a point may lie beside it.", "The undoped values hang on the gap, and the coefficient above all on the assumption that electrons and holes have the same relaxation time. At 900 K the two sets disagree even in its sign, so the bands alone don't settle it. At 900 K they hold only for a perfect crystal, since a real one's defects can outnumber so few carriers. At 900 K the coefficient can be tens of μV/K off, since the sums count no state over 18 kT from the Fermi level. At 300 and 600 K the gap is too wide for the sums to give them.", "The highest power factor is sought among the dopings of 10¹⁷ to 10²¹ per cm³ that give the coefficient the carriers' own sign, and leave the Fermi level within 0.5 eV of the gap. At 300 K its coefficient is under 100 μV/K in size, so the carriers' own conduction of heat would leave a poor thermoelectric.", "The remaining notes are on the crystal's structure and ground state.", "Its cell's c ends 6% longer than in the measured structure from which it began, which is beyond the usual error.", "The crystal lies 9 meV per atom above another structure of this formula, a measured one (COD 9009268) in space group P2_1/c."]}, "run_times": {"this_property": ["r²SCAN+SOC single point with band energies, 6 runs (14 atoms, 54 k-points): from 18 s (bands at 6 k-points) to 44 s (bands at 42 k-points) on 16 vCPUs (AMD EPYC), summing to 3.5 min.", "Gaussian-process model of a hybrid's correction to the bands, 3 runs: 1 to 2 s each on 4 vCPUs (Intel Xeon), summing to 4 s.", "HSE06+SOC single point with band energies, 5 runs (14 atoms, 3×3×3 k-mesh, bands at 6 k-points, light settings): 1.8 to 2.9 min each on 32 vCPUs (AMD EPYC), summing to 12 min.", "BoltzTraP2, band interpolation and Boltzmann transport (14 atoms, 16 bands, 145 irreducible k-points): 4 s on 4 vCPUs (Intel Xeon).", "BoltzTraP2, band interpolation and search for valleys (14 atoms, 16 bands, 145 irreducible k-points): 2 s on 4 vCPUs (Intel Xeon).", "Together these used 7.5 vCPU-hours."]}}